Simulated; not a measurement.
{"formula": "Sr4Al5Ge6", "space_group": "Cmc2_1", "property": "electric field gradients and quadrupole couplings", "method": {"name": "r²SCAN", "program": "dft", "known_error": "In our tests on 74 crystals, 83 quadrupole couplings of various elements lay typically 10% from the measured ones, and within 25% four times in five, though small ones can be far off."}, "notes": ["The gradients are for atoms at rest. Vzz is the tensor's principal value of largest size. A coupling is the size of eQVzz/h, for the isotope's tabulated quadrupole moment Q (Stone, IAEA, INDC(NDS)-0833, 2021). A site's number counts its element's sites in the structure's order."], "caution": "Some of these results are doubtful; see the notes after them.", "structure": {"cell": {"a": 4.453, "b": 19.733, "c": 16.253}, "sites": [["Sr", "4a", 0, 0.0073, 0], ["Sr", "4a", 0, 0.0233, 0.2623], ["Sr", "4a", 0, 0.1744, 0.8111], ["Sr", "4a", 0, 0.1769, 0.4449], ["Al", "4a", 0, 0.144, 0.1282], ["Al", "4a", 0, 0.2923, 0.1292], ["Al", "4a", 0, 0.3528, 0.7624], ["Al", "4a", 0, 0.3565, 0.4894], ["Al", "4a", 0, 0.4252, 0.184], ["Ge", "4a", 0, 0.1234, 0.6246], ["Ge", "4a", 0, 0.2139, 0.9993], ["Ge", "4a", 0, 0.2161, 0.2571], ["Ge", "4a", 0, 0.4298, 0.6279], ["Ge", "4a", 0, 0.4323, 0.8905], ["Ge", "4a", 0, 0.4395, 0.357]], "relaxed_in": "r²SCAN", "starting_structure": "a calculated one from the Alexandria database"}, "values": {"sites": {"Sr1": {"Vzz_1e21_V_per_m2": -1.73, "asymmetry": 0.69, "isotope": "87Sr", "quadrupole_coupling_size_MHz": 12.8, "highest_NQR_line_MHz": 2.05}, "Sr2": {"Vzz_1e21_V_per_m2": 2.72, "asymmetry": 0.61, "isotope": "87Sr", "quadrupole_coupling_size_MHz": 20.0, "highest_NQR_line_MHz": 3.24}, "Sr3": {"Vzz_1e21_V_per_m2": 2.53, "asymmetry": 0.05, "isotope": "87Sr", "quadrupole_coupling_size_MHz": 18.7, "highest_NQR_line_MHz": 3.11}, "Sr4": {"Vzz_1e21_V_per_m2": 2.36, "asymmetry": 0.15, "isotope": "87Sr", "quadrupole_coupling_size_MHz": 17.4, "highest_NQR_line_MHz": 2.89}, "Al1": {"Vzz_1e21_V_per_m2": 1.74, "asymmetry": 0.35, "Vzz_axis": "along a", "isotope": "27Al", "quadrupole_coupling_size_MHz": 6.16, "highest_NQR_line_MHz": 1.81}, "Al2": {"Vzz_1e21_V_per_m2": 1.99, "asymmetry": 0.3, "Vzz_axis": "along a", "isotope": "27Al", "quadrupole_coupling_size_MHz": 7.06, "highest_NQR_line_MHz": 2.08}, "Al3": {"Vzz_1e21_V_per_m2": 0.94, "asymmetry": 1.0, "isotope": "27Al", "quadrupole_coupling_size_MHz": 3.34, "highest_NQR_line_MHz": 0.884}, "Al4": {"Vzz_1e21_V_per_m2": 0.53, "asymmetry": 0.11, "Vzz_axis": "along c", "isotope": "27Al", "quadrupole_coupling_size_MHz": 1.88, "highest_NQR_line_MHz": 0.562}, "Al5": {"Vzz_1e21_V_per_m2": 1.68, "asymmetry": 0.77, "Vzz_axis": "at 86° to its shortest bond (to Ge)", "isotope": "27Al", "quadrupole_coupling_size_MHz": 5.96, "highest_NQR_line_MHz": 1.64}, "Ge1": {"Vzz_1e21_V_per_m2": -11.2, "asymmetry": 0.85, "isotope": "73Ge", "quadrupole_coupling_size_MHz": 53.1, "highest_NQR_line_MHz": 8.31}, "Ge2": {"Vzz_1e21_V_per_m2": -5.38, "asymmetry": 0.2, "isotope": "73Ge", "quadrupole_coupling_size_MHz": 25.5, "highest_NQR_line_MHz": 4.23}, "Ge3": {"Vzz_1e21_V_per_m2": -4.28, "asymmetry": 0.38, "isotope": "73Ge", "quadrupole_coupling_size_MHz": 20.3, "highest_NQR_line_MHz": 3.34}, "Ge4": {"Vzz_1e21_V_per_m2": 3.19, "asymmetry": 0.11, "isotope": "73Ge", "quadrupole_coupling_size_MHz": 15.1, "highest_NQR_line_MHz": 2.51}, "Ge5": {"Vzz_1e21_V_per_m2": 12.8, "asymmetry": 0.86, "isotope": "73Ge", "quadrupole_coupling_size_MHz": 60.7, "highest_NQR_line_MHz": 9.48}, "Ge6": {"Vzz_1e21_V_per_m2": -12.7, "asymmetry": 0.16, "isotope": "73Ge", "quadrupole_coupling_size_MHz": 60.0, "highest_NQR_line_MHz": 9.98}}}, "ground_state": {"method": "r²SCAN", "program": "dft", "energy_above_hull_meV_per_atom": 79, "magnetic_order": "none"}, "notes_on_the_results": {"notes": ["By Löwdin's projections, Al1's p orbital along the axis of Vzz holds 0.57 electrons, and the two across it 0.64 each on average; Al2's p orbital along the axis of Vzz holds 0.56 electrons, and the two across it 0.64 each on average; Al5's p orbital along the axis of Vzz holds 0.58 electrons, and the two across it 0.63 each on average. These counts move charge from anions to cations, so they compare only between sites with like neighbours, and to about 0.03 electron. In our tests an imbalance of under 0.2 electron followed the gradient poorly.", "At Sr1, Sr2, Sr3, Sr4, Ge1, Ge2, Ge3, Ge4, Ge5 and Ge6, a coarser mesh of k-points may change the gradient by up to a quarter, or by 0.04 × 10²¹ V/m² where it is small.", "Where the asymmetry is near 1, Vzz's sign and axis say little."]}, "run_times": {"this_property": ["r²SCAN single point with electric field gradients, 2 runs (30 atoms): 45 s (96 k-points) and 87 s (160 k-points) on 16 vCPUs (Intel Xeon).", "r²SCAN single point (30 atoms, 160 k-points): 1.9 min on 16 vCPUs (Intel Xeon).", "Together these used 66 vCPU-minutes."]}}